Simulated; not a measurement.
{"formula": "Ce6Mg23As", "space_group": "Fm-3m", "property": "vacancy", "of": {"defect": "Mg vacancy", "site": ["Mg", "4a", 0, 0, 0], "charge": 0}, "method": {"name": "r²SCAN supercell, relaxed in a fixed cell", "program": "dft", "known_error": "In 25 pure metals the vacancy's energy was 0.3 eV from the measured one on average and up to 1.1 eV off; no alloy or metallic compound was checked, and of magnetic compounds only two oxides, whose O vacancies were 0.3 and 0.9 eV too high."}, "notes": ["It is in a ferromagnetic supercell of 60 atoms that repeats every 10.3 Å.", "Without a U, a semilocal functional misjudges the 4f shell of Ce. So a vacancy that changes the number of 4f electrons may be 1 eV or more off, and in an oxide one that adds to them is probably too cheap.", "In the compound the chemical potential of Mg is at most its element's, and wherever it is lower, the vacancy costs less by as much.", "An element's sites are numbered in the order in which the structure lists them.", "The remaining notes are on the crystal's structure and ground state.", "r²SCAN leaves the 4f electron of trivalent Ce at the Fermi level, which can make an insulator a metal. A partly filled 4f shell has several states in r²SCAN, and a calculation can end in one that is up to 0.1 eV per atom above the lowest.", "r²SCAN can give a metal moments that are too large, or that the real one lacks, and can choose the wrong order."], "caution": "The crystal's structure or ground state is in some doubt; see the notes after the results.", "values": {"formation_energy_with_its_atom_put_in_its_element_eV": 0.96, "the_same_with_no_atom_moved_eV": 1.17, "element_as": "hcp Mg (space group P6_3/mmc)", "change_of_net_moment_muB": -0.2}, "structure": {"cell": {"a": 14.567}, "sites": [["Ce", "24e", 0.295, 0, 0], ["Mg", "4a", 0, 0, 0], ["Mg", "24d", 0, 0.25, 0.25], ["Mg", "32f", 0.1221, 0.1221, 0.1221], ["Mg", "32f", 0.3281, 0.3281, 0.3281], ["As", "4b", 0.5, 0.5, 0.5]], "relaxed_in": "r²SCAN", "starting_structure": "a measured one from the Crystallography Open Database"}, "ground_state": {"method": "r²SCAN", "program": "dft", "energy_above_hull_meV_per_atom": 0, "magnetic_order": "ferromagnetic", "kind_of_order_is_decided_in_this_method": false}, "notes_on_the_results": {"notes": ["Of the sites that DFT relaxed, the cheapest is Mg1.", "Relaxing moves the nearest atoms: 8 Mg by 0.16 Å inwards.", "A learned potential (PET-OMat) gave DFT its first guesses, and found no other low minimum by pushing the atoms around this vacancy. DFT also started from the undistorted crystal, and that gave the form that counts. Also relaxed: Mg4, 0.24 eV higher (its largest move is Mg's 0.11 Å); Mg3, 0.27 eV higher (its largest move is Mg's 0.31 Å); Mg1 from its first guess, 0.31 eV higher (its largest move is Mg's 0.17 Å); Mg2, 0.35 eV higher. That comparison is only on the relaxation's coarser k-points.", "The remaining notes are on the crystal's structure and ground state.", "The magnetic order is undecided, since the lowest states are too close to rank with confidence."]}, "run_times": {"this_property": ["The learned potential PET-OMat, relaxations of a supercell with a vacancy (59 atoms, 4 defect positions): 50 s on 16 vCPUs (AMD EPYC).", "r²SCAN relaxation in a fixed cell, 4 runs (18 k-points, spin-polarised): from 12 min (59 atoms, 5 steps) to 20 min (59 atoms, 4 steps) on 16 vCPUs, summing to 67 min.", "r²SCAN relaxation in a fixed cell, 4 runs (59 atoms, 18 k-points, spin-polarised): from 47 min (3 steps) to 3.9 h (11 steps) on 32 vCPUs (AMD EPYC), summing to 8.4 h.", "r²SCAN relaxation in a fixed cell, with its SCF unconverged, 4 runs (59 atoms, 18 k-points, spin-polarised): 27 to 50 min each on 16 vCPUs (Intel Xeon), summing to 2.6 h.", "r²SCAN single point, 5 runs (spin-polarised): from 65 s (30 atoms, 36 k-points) to 20 min (59 atoms, 96 k-points) on 16 vCPUs, summing to 36 min.", "r²SCAN single point, 3 runs (59 atoms, 18 k-points, spin-polarised): 45 min to 1.8 h each on 32 vCPUs (AMD EPYC), summing to 3.8 h.", "r²SCAN single point, with its SCF unconverged, 3 runs (59 atoms, 18 k-points, spin-polarised): 13 to 37 min each on 16 vCPUs (Intel Xeon), summing to 86 min.", "Together these used 481 vCPU-hours.", "Its runs, timed or not, include those on the perfect crystal, but not any shared ones behind its element's energy."]}}